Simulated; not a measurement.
{"formula": "Nb3Sb(PO4)6", "space_group": "Pc", "property": "refractive index and optical absorption", "method": {"name": "r²SCAN by independent particles, moved to HSE06's gap, without excitons, local fields, phonons or spin–orbit coupling", "program": "dft", "known_error": "In our tests on 54 crystals with direct gaps over 1.2 eV, it missed the refractive index measured below the gap by 3% on average, while Abbe numbers were about a quarter too high, and absorption near the edge was often only half the measured."}, "notes": ["If p, d or f levels of Sb form a band edge, spin–orbit coupling mixes them, which can brighten a weak or forbidden transition, though not one that parity forbids.", "The onsets share the error of HSE06's gap. In our tests on 25 oxides of early transition metals to which it gave 2 to 4 eV, HSE06 missed the measured gap, mostly an edge of absorption, by 0.4 eV on average, and was usually too wide.", "Coordinates of k are in the reciprocal axes of the conventional cell.", "The remaining notes are on the crystal's structure and ground state.", "The gap in r²SCAN is typically 20 to 30% too narrow, by our tests."], "caution": "The crystal's structure or ground state is in some doubt; see the notes after the results.", "structure": {"cell": {"a": 8.658, "b": 8.936, "c": 14.926, "beta": 124.31}, "sites": [["Nb", "2a", 0, 0.2256, 0], ["Nb", "2a", 0.2252, 0.2089, 0.7304], ["Nb", "2a", 0.4997, 0.2787, 0.4984], ["Sb", "2a", 0.7313, 0.2773, 0.2354], ["P", "2a", 0.1272, 0.118, 0.4804], ["P", "2a", 0.3326, 0.363, 0.9717], ["P", "2a", 0.3773, 0.1402, 0.2588], ["P", "2a", 0.6195, 0.3426, 0.7623], ["P", "2a", 0.8225, 0.0017, 0.6031], ["P", "2a", 0.9066, 0.4877, 0.6142], ["O", "2a", -0.0212, 0.1182, 0.666], ["O", "2a", 0.0838, 0.3929, 0.6547], ["O", "2a", 0.1004, 0.0541, 0.9642], ["O", "2a", 0.1768, 0.3549, 0.9922], ["O", "2a", 0.2157, 0.1467, 0.6018], ["O", "2a", 0.1949, 0.1987, 0.1566], ["O", "2a", 0.2559, 0.282, 0.8628], ["O", "2a", 0.2751, 0.1656, 0.4587], ["O", "2a", 0.362, 0.4702, 0.4588], ["O", "2a", 0.3337, 0.0093, 0.7923], ["O", "2a", 0.4313, 0.2536, 0.3507], ["O", "2a", 0.47, 0.2852, 0.78], ["O", "2a", 0.512, 0.2908, 0.0597], ["O", "2a", 0.5302, 0.1232, 0.2404], ["O", "2a", 0.5652, 0.2941, 0.6489], ["O", "2a", 0.6374, 0.0882, 0.5367], ["O", "2a", 0.6343, 0.4921, 0.2774], ["O", "2a", 0.7313, 0.3872, 0.5439], ["O", "2a", 0.8023, 0.2578, 0.8469], ["O", "2a", 0.8299, 0.1011, 0.1849], ["O", "2a", 0.8483, 0.0819, 0.0218], ["O", "2a", 0.9101, 0.4419, 0.2063], ["O", "2a", 0.9016, 0.3942, 0.0362], ["O", "2a", 0.9475, 0.2012, 0.4116]], "relaxed_in": "r²SCAN", "starting_structure": "a calculated one from the Materials Project"}, "values": {"refractive_index_at_long_wavelengths": 1.88, "electronic_permittivity": 3.52, "refractive_index_at_589_nm": 1.95, "refractive_index_at_589_nm_by_polarisation": {"at 3° from c": 1.94, "along b": 1.95, "nearly perpendicular to the bc plane": 1.96}, "birefringence_at_long_wavelengths": 0.012, "birefringence_at_589_nm": 0.015, "abbe_number": 13, "onset_of_direct_absorption_at_1_per_μm_eV": 2.96, "onset_above_band_gap_eV": 0.05, "onset_of_direct_absorption_at_10_per_μm_eV": 3.44, "direct_absorption_at_589_nm_per_μm": 0, "efficiency_of_an_ideal_solar_cell_0.5_μm_thick_by_direct_absorption_percent": 4.7}, "ground_state": {"method": "r²SCAN", "program": "dft", "energy_above_hull_meV_per_atom": 0, "magnetic_order": "none"}, "notes_on_the_results": {"notes": ["Every transition is moved up by 0.80 eV, which makes the least direct gap 2.96 eV, as in HSE06. The band gap in HSE06 is 2.91 eV, and without phonons nothing is absorbed between the two.", "The transition across r²SCAN's least direct gap, at the zone-boundary point k = (0, 0.5, 0), is weak: its Kane energy 2|p|²/m is 0.08 eV, as a mean over polarisations. That is summed over the 2 transitions within about 0.03 eV of the lowest. The first transition at that point whose mean Kane energy is 1 eV or more lies 2.07 eV higher.", "Up to 10 eV, the mean ε₂, smoothed by 0.1 eV, has peaks of 1.0 at 3.5 eV, 4.6 at 5.2 eV and 3.4 at 6.0 eV.", "Sunlight (AM1.5G) offers 2.4 mA/cm² above the band gap of 2.91 eV, of which a film 500 nm thick on a mirror, with no reflection at its front, absorbs 2.0. With only the radiative loss of a perfect absorber with that gap, a film's efficiency would be 4.7%.", "The remaining notes are on the crystal's structure and ground state.", "The crystal's relaxation moved far from the starting structure."]}, "run_times": {"this_property": ["HSE06 single point with band energies (68 atoms, 8 k-points, bands at 7 k-points): 2.5 min on 32 vCPUs (Intel Xeon).", "r²SCAN single point with independent-particle optics (68 atoms, 24 k-points, 12-point k-mesh for the optics, 461 bands, k·p interpolation between the k-points): 2.6 min on 16 vCPUs (Intel Xeon).", "r²SCAN single point with independent-particle optics (68 atoms, 24 k-points, 1 k-point for the optics, 126 empty bands): 46 s on 16 vCPUs (AMD EPYC).", "Together these used 2.2 vCPU-hours."]}}